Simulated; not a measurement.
{"formula": "RbKAs3", "space_group": "Fmmm", "property": "refractive index and optical absorption", "method": {"name": "r²SCAN+rVV10 by independent particles, moved to HSE06's gap, without excitons, local fields, phonons or spin–orbit coupling", "program": "dft", "known_error": "In our tests on 54 crystals with direct gaps over 1.2 eV, it missed the refractive index measured below the gap by 3% on average, while Abbe numbers were about a quarter too high, and absorption near the edge was often only half the measured."}, "notes": ["Local fields, which are strong in a molecule or a molecular ion, would lower the index most along its bonds, and can halve the birefringence.", "Coordinates of k are in the reciprocal axes of the conventional cell."], "caution": "Some of these results are doubtful; see the notes after them.", "values": {"refractive_index_at_long_wavelengths": 2.81, "electronic_permittivity": 8.17, "refractive_index_at_589_nm": 1.16, "refractive_index_at_589_nm_by_polarisation": {"along a": 1.4, "along b": 1.92, "along c": 0.16}, "birefringence_at_long_wavelengths": 1.16, "birefringence_at_589_nm": 1.76, "abbe_number": null, "onset_of_direct_absorption_at_1_per_μm_eV": 0.87, "onset_above_band_gap_eV": 0.02, "onset_of_direct_absorption_at_10_per_μm_eV": 1.55, "direct_absorption_at_589_nm_per_μm": 23, "efficiency_of_an_ideal_solar_cell_0.5_μm_thick_by_direct_absorption_percent": 25.3}, "structure": {"cell": {"a": 8.598, "b": 9.904, "c": 15.376}, "sites": [["Rb", "8f", 0.25, 0.25, 0.25], ["K", "8h", 0, 0.247, 0], ["As", "8i", 0, 0, 0.3457], ["As", "16n", 0.2421, 0, 0.4224]], "relaxed_in": "r²SCAN+rVV10", "starting_structure": "a calculated one, made by putting other elements into a structure from the Materials Project or the Crystallography Open Database and relaxing it with the learned potential PET-OMat"}, "ground_state": {"method": "r²SCAN+rVV10", "program": "dft", "energy_above_hull_meV_per_atom": 1, "magnetic_order": "none"}, "notes_on_the_results": {"notes": ["Every transition is moved up by 0.17 eV, which makes the least direct gap 0.84 eV, as in HSE06. That is also its band gap.", "The transition across r²SCAN+rVV10's least direct gap, at the zone-boundary point k = (0, 1, 0), is weak: its Kane energy 2|p|²/m is 0.80 eV, as a mean over polarisations (2.2 along a, 0.15 along b and 0.00 along c). That is summed over the 2 transitions within about 0.03 eV of the lowest. The first transition at that point whose mean Kane energy is 1 eV or more lies 2.33 eV higher.", "Some polarisation reaches 1 per μm at 0.84 eV, and at 1.46 eV all of them do, a spread of 0.62 eV. By axis, it is first reached at 0.84 eV along a, 1.23 eV along b and 1.46 eV along c.", "Up to 8 eV, the mean ε₂, smoothed by 0.1 eV, has peaks of 13 at 1.8 eV, 7.7 at 3.4 eV and 9.2 at 5.5 eV.", "Light of 589 nm lies above the direct gap, so the index there is the real part of a complex one, which we haven't tested and which can change fast with the wavelength. The mean index rises by 0.0929 from 656 to 486 nm, for an Abbe number of 1.7, which doesn't count, since the crystal absorbs at or near those wavelengths.", "The mean indices, the absorption, its onsets and the efficiency are from n and k averaged over the three principal polarisations, whose permittivities are the eigenvalues of the complex tensor. The electronic permittivity is the mean of those eigenvalues in the static limit, and so needn't be the mean index squared. At 589 nm the three polarisations have indices of 0.16, 1.40 and 1.92, and coefficients 4πk/λ of 32, 35 and 1.1 per μm. Where the polarisations differ much, a real film or powder can be far from their mean, depending on its grains' size and orientation. For the first polarisation, ε₁ is negative, and a flat face would reflect 82% of the light, so the coefficient says how fast light dies away inside the crystal, and not how much of a beam is absorbed. Strong transitions at lower photon energies push at least one polarisation's ε₁ near or below zero there. Local fields and those transitions' lifetimes would move and weaken that resonance, so the values at this wavelength are only rough.", "Sunlight (AM1.5G) offers 52.4 mA/cm² above the band gap of 0.84 eV, of which a film 500 nm thick on a mirror, with no reflection at its front, absorbs 49.5. With only the radiative loss of a perfect absorber with that gap, a film's efficiency would be 25.3%.", "The onsets share the error of HSE06's gap. In our tests on 27 semiconductors to which it gave under 1 eV, HSE06 missed the measured gap by 0.2 eV on average.", "The remaining notes are on the crystal's structure and ground state.", "At its size, the gap in r²SCAN+rVV10 is typically 20 to 40% too narrow, by our tests, and can be under half the real one."]}, "run_times": {"this_property": ["HSE06 single point with band energies (10 atoms, 45 k-points, bands at 8 k-points): 15 s on 16 vCPUs (AMD EPYC).", "r²SCAN+rVV10 single point with independent-particle optics (10 atoms, 96 k-points, 48-point k-mesh for the optics, 120 bands, k·p interpolation between the k-points): 61 s on 4 vCPUs (AMD EPYC).", "r²SCAN+rVV10 single point with independent-particle optics (10 atoms, 96 k-points, 1 k-point for the optics, 17 empty bands): 29 s on 4 vCPUs (AMD EPYC).", "Together these used 10 vCPU-minutes."]}}